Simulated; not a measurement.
{"formula": "Zn2SnSiP4", "space_group": "I-4", "property": "second-order optical susceptibility", "method": {"name": "r²SCAN perturbation theory to third order, for the electrons at low frequency with the ions held", "program": "The DFT code, with our own scripts for the figures over directions", "known_error": "In our tests on CdTe, ZnGeP₂, GaAs and ZnO, whose gaps in r²SCAN are under 1.5 eV, the largest entries were 1.2, 1.2, 1.35 and 3.2 times those measured with infrared light (ZnO's by Zu et al., arXiv:2304.14532), and a smaller entry was far rougher."}, "notes": ["The response has local fields but no excitons, and keeps r²SCAN's own gap, which is about 1.5 eV on its k-mesh, though a mesh can miss the band edges.", "d is half of χ⁽²⁾, in Voigt's notation with x, y and z along a, b and c. Symmetry, and Kleinman's at low frequency, gives the entries that aren't listed, and all change sign in the inverted crystal.", "A powder's d is Kurtz and Perry's root mean square over orientations, which ignores phase matching. The largest d is a size, without its sign.", "The values leave out spin–orbit coupling.", "The remaining notes are on the crystal's structure and ground state.", "The gap in r²SCAN is typically 20 to 30% too narrow, by our tests."], "values": {"powder_d_pm_per_V": 53.3, "largest_d_with_pump_and_harmonic_polarised_alike_pm_per_V": 72.8, "light_polarised_for_that_d": "at θ = 55° from z and φ = 37° from x", "d_pm_per_V": {"d14": -60.8, "d31": -16.4}, "refractive_indices_for_light_polarised": {"across c": 3.154, "along c": 3.166}, "miller_ratio_pm_per_V": 0.074}, "structure": {"cell": {"a": 5.512, "c": 10.9}, "sites": [["Zn", "2a", 0, 0, 0], ["Zn", "2c", 0, 0.5, 0.25], ["Sn", "2b", 0, 0, 0.5], ["Si", "2d", 0, 0.5, 0.75], ["P", "8g", 0.2284, 0.2482, 0.8667]], "relaxed_in": "r²SCAN", "starting_structure": "a calculated one from the Open Quantum Materials Database"}, "ground_state": {"method": "r²SCAN", "program": "dft", "energy_above_hull_meV_per_atom": 9, "magnetic_order": "none"}, "notes_on_the_results": {"notes": ["Miller's ratio is the powder's d over the cube of the mean linear susceptibility. The run bounds its own numerical error at 0.01 pm/V in an entry of d."]}, "run_times": {"this_property": ["r²SCAN DFPT Raman tensors and χ⁽²⁾ with their ground state (8 atoms, 4×4×4 k-mesh, 7×7×7 k-mesh for the density and further k-points of its own for the field's response): 6.1 min on 16 vCPUs (AMD EPYC)."]}}